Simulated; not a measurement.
{"formula": "Mo0.95Mn0.05Te2", "space_group": "P6_3/mmc", "property": "random alloy", "of": {"alloy": "Mo1-xMnxTe2", "x": 0.05}, "method": {"name": "r²SCAN+rVV10 on a special quasirandom cell of 60 atoms, at 0 K and without the entropy of mixing; the gap is HSE06's without spin–orbit coupling, from that cell's highest filled level to its lowest empty one", "program": "The DFT code, and icet 4.0 for the arrangement", "known_error": "In our tests on 44 magnetic insulators of 3d metals, HSE06 missed the measured gap, mostly an edge of absorption, by 0.7 eV on average, and was usually too wide."}, "notes": ["The gap is that of one small arrangement, whose outermost levels may lie on a few atoms, so it can differ in a larger cell.", "In our tests two codes' mixing energies differed by up to 1.3 meV per atom, which here would be 0.08 eV in the interaction parameter.", "Without a U, r²SCAN's gap in a compound with moments on an open d shell can be several times too narrow, or missing.", "HSE06 can hold up the moments of an open d shell, and open a false gap in a compound that is really a metal, or make a real gap far too wide.", "r²SCAN+rVV10 can choose the wrong magnetic order for an end member, or give one to a crystal that really has none.", "Spin–orbit coupling is left out, which may narrow the gap.", "The cell holds a single Mn atom, so it shows an isolated impurity and no clusters.", "The distances are means over each shared site's 6 nearest atoms.", "The formation energy is relative to bcc Mo, antiferromagnetic δ-Mn (lower in r²SCAN+rVV10 than its usual form) and trigonal Te."], "caution": "Some of these results are doubtful; see the notes after them.", "structure": {"cell": {"a": 3.55, "c": 14.143}, "sites": [[{"Mo": 0.95, "Mn": 0.05}, "2c", "1/3", "2/3", 0.25], ["Te", "4f", "1/3", "2/3", 0.6237]], "relaxed_in": "r²SCAN+rVV10", "starting_structure": "one between the relaxed MoTe2 and MnTe2, both begun in the structure of MoTe2, which is a measured one from the Crystallography Open Database"}, "values": {"band_gap_eV": 0.72, "mixing_energy_meV_per_atom": 17.8, "interaction_parameter_eV_per_shared_site": 1.127, "formation_energy_eV_per_atom": -0.29, "net_spin_moment_μB_per_atom": null, "mean_sizes_of_spin_moments_in_atomic_spheres_μB": {"Mo": 0.08, "Mn": 3.05}, "density_g_per_cm3": 7.51, "volume_Å3_per_atom": 25.73, "volume_above_vegards_law_percent": -0.3, "mean_nearest_neighbour_distances_Å": {"Mo–Te": 2.72, "Mn–Te": 2.66}}, "ground_state": {"method": "r²SCAN+rVV10", "program": "dft", "energy_above_hull_meV_per_atom": 21}, "notes_on_the_results": {"notes": ["Those differ slightly, which adds to the error of any difference between the runs, and can by itself fail a check.", "MnTe2 relaxes far from this structure, into space group C2/m, and the mixing energy and Vegard's law are taken from that form.", "Among measured and predicted phases the hull is of MoTe2 (P6_3/mmc) and MnTe2 (P-3m1), and lies 3 meV per atom below those end members.", "The cell's spins were started in the antiferromagnetic order that was found for MnTe2. No other start was tried, so a lower state may exist, and a real alloy's spins may be disordered. The mixing energy is taken from each end member's own lowest state, which for MoTe2 has no moments.", "The cell's net moment of 0.02 μB per atom doesn't count as a value, since it depends on how this one arrangement shares the atoms between the two directions of spin.", "The structure is the supercell's average, in MoTe2's symmetry, and the atoms lie up to 0.13 Å from its sites. A learned potential took the relaxation's first steps, and DFT finished it.", "The MnTe₂ on the hull lies 5 meV per atom below a measured form, which is in space group Pa-3 (COD 1011352)."]}, "run_times": {"this_property": ["r²SCAN+rVV10 single point, 3 runs (6 atoms): from 2 s (98 k-points) to 8 s (432 k-points) on 4 vCPUs, summing to 16 s.", "r²SCAN+rVV10 relaxation, 3 runs (6 atoms): from 7 s (128 k-points, 3 steps) to 9 s (98 k-points, 7 steps) on 4 vCPUs, summing to 23 s.", "r²SCAN+rVV10 single point with band energies, 2 runs (6 atoms, 243 k-points): 5 s (bands at 14 k-points) and 13 s (bands at 91 k-points) on 4 vCPUs (Intel Xeon 6975P-C).", "r²SCAN+rVV10+SOC single point with band energies (6 atoms, 98 k-points, bands at 8 k-points): 23 s on 4 vCPUs (Intel Xeon Platinum 8488C).", "The learned potential PET-OMat, first guess at the structure, which DFT may not use (6 atoms): 7 s on 4 vCPUs (Intel Xeon).", "r²SCAN+rVV10 single point, 13 runs (spin-polarised): from 11 s (6 atoms, 300 k-points, light settings) to 30 s (12 atoms, 36 k-points) on 4 vCPUs (Intel Xeon), summing to 4.1 min.", "r²SCAN+rVV10 single point, 12 runs (spin-polarised): from 7 s (12 atoms, 162 k-points, light settings) to 15 min (60 atoms, 72 k-points) on 16 vCPUs (Intel Xeon), summing to 18 min.", "r²SCAN+rVV10 relaxation, 9 runs (spin-polarised): from 12 s (6 atoms, 363 k-points, 8 steps) to 16 min (60 atoms, 36 k-points, 8 steps) on 16 vCPUs, summing to 21 min.", "r²SCAN+rVV10 relaxation, 2 runs (6 atoms, spin-polarised): 26 s (147 k-points, 4 steps) and 35 s (128 k-points, 6 steps) on 4 vCPUs (Intel Xeon).", "r²SCAN+rVV10 single point with band energies, 3 runs (spin-polarised): from 85 s (12 atoms, 320 k-points, bands at 214 k-points) to 39 min (60 atoms, 72 k-points, bands at 94 k-points) on 16 vCPUs (Intel Xeon), summing to 62 min.", "The learned potential PET-OMat, relaxations of the shaken end members, with the choice of their supercell (60 atoms): 95 s on 4 vCPUs (Intel Xeon).", "icet and the learned potential PET-OMat, search for a special quasirandom structure, and its relaxation to start DFT from (60 atoms): 81 s on 4 vCPUs (Intel Xeon).", "HSE06 single point with band energies, 2 runs (60 atoms, 4 k-points, bands at 3 k-points, spin-polarised): 8.0 to 12 min each on 32 vCPUs (Intel Xeon).", "PBEsol+U single point, 5 runs (60 atoms, 4 k-points, spin-polarised): 50 s to 2.4 min each on 16 vCPUs (Intel Xeon), summing to 7.0 min.", "PBEsol+U search for the lowest filling of the orbitals (60 atoms, 4 k-points, spin-polarised, light settings): 4.5 min on 16 vCPUs (AMD EPYC).", "PBEsol+U single point (60 atoms, 4 k-points, spin-polarised): 4.7 min on 16 vCPUs (Intel Xeon).", "Together these used 43 vCPU-hours.", "Of these, the runs added for a random alloy's supercell (methods run: r²SCAN+rVV10, a learned potential, HSE06, PBEsol+U) used 43 vCPU-hours.", "A calculation may also rest on runs that weren't added for it.", "Its runs, timed or not, include those on its pure end members."]}}